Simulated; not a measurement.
{"formula": "MgV2O6", "space_group": "Pbcn", "property": "electric field gradients and quadrupole couplings", "method": {"name": "r²SCAN", "program": "dft", "known_error": "In our tests on 74 crystals, 83 quadrupole couplings of various elements lay typically 10% from the measured ones, and within 25% four times in five, though small ones can be far off."}, "notes": ["The gradients are for atoms at rest. Vzz is the tensor's principal value of largest size. A coupling is the size of eQVzz/h, for the isotope's tabulated quadrupole moment Q (Stone, IAEA, INDC(NDS)-0833, 2021). A site's number counts its element's sites in the structure's order.", "The remaining notes are on the crystal's structure and ground state.", "A real form can lie above another if it is made at high pressure or temperature. DFT can also misrank two forms, as r²SCAN puts rutile above anatase, and hcp Co above bcc.", "In our tests on thirteen oxides of pentavalent V, the gap in r²SCAN was from 13% narrower than the measured one to 30% wider, and more often wider."], "caution": "Some of these results are doubtful; see the notes after them.", "structure": {"cell": {"a": 13.549, "b": 5.571, "c": 4.799}, "sites": [["Mg", "4c", 0, 0.1828, 0.25], ["V", "8d", 0.1624, 0.3154, 0.7452], ["O", "8d", 0.0837, 0.1219, 0.6021], ["O", "8d", 0.0987, 0.401, 0.0476], ["O", "8d", 0.2464, 0.3618, 0.4021]], "relaxed_in": "r²SCAN", "starting_structure": "a calculated one from the Materials Project"}, "values": {"sites": {"Mg": {"Vzz_1e21_V_per_m2": 0.6, "asymmetry": 0.1, "isotope": "25Mg", "quadrupole_coupling_size_MHz": 2.89, "highest_NQR_line_MHz": 0.866}, "V": {"Vzz_1e21_V_per_m2": 4.51, "asymmetry": 0.41, "Vzz_axis": "at 43° to its shortest bond (to O)", "isotope": "51V", "quadrupole_coupling_size_MHz": 5.67, "highest_NQR_line_MHz": 1.19}, "O1": {"Vzz_1e21_V_per_m2": 1.5, "asymmetry": 0.69, "isotope": "17O", "quadrupole_coupling_size_MHz": 0.927, "highest_NQR_line_MHz": 0.258}, "O2": {"Vzz_1e21_V_per_m2": -2.44, "asymmetry": 0.71, "isotope": "17O", "quadrupole_coupling_size_MHz": 1.51, "highest_NQR_line_MHz": 0.419}, "O3": {"Vzz_1e21_V_per_m2": 3.68, "asymmetry": 0.92, "isotope": "17O", "quadrupole_coupling_size_MHz": 2.28, "highest_NQR_line_MHz": 0.61}}}, "ground_state": {"method": "r²SCAN", "program": "dft", "energy_above_hull_meV_per_atom": 21, "magnetic_order": "none"}, "notes_on_the_results": {"notes": ["By Löwdin's projections, V's d orbitals hold 3.17 electrons, and dxy + dx²−y² − (dxz + dyz)/2 − dz² is +0.07, with z along the axis of Vzz. These counts move charge from anions to cations, so they compare only between sites with like neighbours, and to about 0.03 electron. A positive imbalance makes Vzz more positive, but uneven p orbitals, which aren't counted, often outweigh it.", "Where the asymmetry is near 1, Vzz's sign and axis say little.", "The remaining notes are on the crystal's structure and ground state.", "The crystal lies 21 meV per atom above another structure of this formula, one built by analogy with a form of NiV₂O₆, in space group C2/c."]}, "run_times": {"this_property": ["r²SCAN single point with electric field gradients (36 atoms, 100 k-points): 38 s on 16 vCPUs (Intel Xeon).", "r²SCAN single point (36 atoms, 100 k-points): 9 s on 16 vCPUs (AMD EPYC).", "Together these used 13 vCPU-minutes."]}}